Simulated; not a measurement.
{"formula": "Rb5O2F", "space_group": "Cmcm", "property": "effective masses", "method": {"name": "r²SCAN+rVV10 without spin–orbit coupling or phonons, as the bare bands' conductivity masses, averaged over each edge's carriers at 300 K", "program": "The DFT code and BoltzTraP2 26.3.1"}, "notes": ["A carrier's mass is the harmonic mean over directions.", "The distance to the next band is the least at one k-point, among the states within 0.1 eV of the edge.", "Coordinates of k are in the reciprocal axes of the conventional cell."], "caution": "Some of these results are doubtful; see the notes after them.", "values": {"electron_mass_mₑ": 0.49, "electron_masses_by_direction_mₑ": {"along a": 0.46, "along c": 0.47, "along b": 0.55}, "electron_density_of_states_mass_mₑ": 0.47, "effective_density_of_conduction_states_at_300_K_per_cm3": 8.1e+18, "conduction_bottom_at": "Γ", "distance_to_the_next_conduction_band_eV": 0.62, "hole_mass_mₑ": 8.5, "hole_masses_by_direction_mₑ": {"along a": 3.2, "along b": 45, "along c": 49}, "hole_density_of_states_mass_mₑ": 15, "effective_density_of_valence_states_at_300_K_per_cm3": 1.5e+21, "valence_top_at": "zone-boundary point k = (0, 1, 0)", "distance_to_the_next_valence_band_eV": 0.0}, "structure": {"cell": {"a": 5.277, "b": 13.943, "c": 13.545}, "sites": [["Rb", "4c", 0, 0.221, 0.25], ["Rb", "8f", 0, 0.0493, 0.613], ["Rb", "8f", 0, 0.3004, 0.5675], ["O", "8f", 0, 0.1366, 0.0638], ["F", "4c", 0, 0.8006, 0.25]], "relaxed_in": "r²SCAN+rVV10", "starting_structure": "a calculated one from the Alexandria database"}, "ground_state": {"method": "r²SCAN+rVV10", "program": "dft", "energy_above_hull_meV_per_atom": 82, "magnetic_order": "none"}, "notes_on_the_results": {"notes": ["Two bands meet at the valence top, to within 5 meV.", "The gap of these bands, 0.49 eV, is well under HSE06's with spin–orbit coupling, 1.40, so their edges may be other states than the real ones, or have other shapes.", "The remaining notes are on the crystal's structure and ground state.", "In r²SCAN+rVV10, a gap as narrow as this crystal's is often half the real one, or less."], "on_the_method": {"known_error": "We have no test on bands as narrow as its holes', whose masses depend strongly on the functional, and whose real carriers often hop as small polarons."}}, "run_times": {"this_property": ["r²SCAN+rVV10 single point with band energies, 6 runs (16 atoms, 48 k-points): from 10 s (bands at 8 k-points) to 41 s (bands at 320 k-points) on 16 vCPUs (Intel Xeon), summing to 2.7 min.", "BoltzTraP2, band interpolation and Boltzmann transport (16 atoms, 14 bands, 354 irreducible k-points): 19 s on 4 vCPUs (AMD EPYC).", "Together these used 44 vCPU-minutes."]}}